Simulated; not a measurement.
{"material": "amorphous SiO₂/largely crystalline HfO₂ with an oxide layer of 50% Ag and 50% Mg", "family": "dipole layers between amorphous silica and largely crystalline hafnia", "design": {"dopant": "Mg", "codopant": "Ag", "share": 50}, "added_cations_1e14_per_cm2": {"Ag": 3.63, "Mg": 3.63}, "method": "Learned potentials made this structure. NEP89 quenched the two films, and PET-MAD relaxed them, and then, with every mass set to 25 u, melted the middle of the stack at 5000 K, held it at 3200 K for 4.5 ps, cooled it to 1400 K in 9 ps and then to 100 K, and relaxed it. r²SCAN at 500 eV (PAW, Γ point, dipole correction) then relaxed it for up to 12 steps, towards 0.12 eV/Å. Atoms tagged 0 stayed where the potentials put them, and those tagged 2 moved as one body. The undoped stacks' and crystalline oxides' values were calculated beforehand in the DFT code, with the same PAW files. A threshold shift is the vacuum step of a blank, which is the same stack with a layer of HfO₂, less this stack's.", "check_against_measurements": "This method missed its check: for six elements, differences between mean shifts were 0.32 V off, where 0.25 was allowed and predicting no change gives 0.44. That supports a large change's direction, and not its size. The other quantities are unchecked. No measured shift was compared for Ag.", "limits": "There is no silicon channel, gate metal or fixed charge, and the layer was put at the interface by hand. The potentials have no explicit long-range electrostatics. PET-MAD's energies favour large dipoles more than r²SCAN's do, so it probably exaggerates differences between layers. The slab's free faces can set its gap. The melt's height is fixed by an assumed volume for each oxide, which the added thickness mostly repeats.", "note": "This is one small glass. Its step scatters from glass to glass by 0.6 to 1.2 V, depending on the layer, so only the mean of many is a prediction. A state's shares are as the DFT code divides it among the atoms, and another division would give other shares.", "zero_of_the_shifts": "The blank only adds HfO₂ to HfO₂, which should shift nothing, yet its vacuum step lies 0.26 ± 0.05 V from that of the stack with no layer, for an unknown cause. So the zero of these shifts is unsure by about that much, and those from the blank were mostly more negative than the measured ones.", "threshold_shift_of_all_cells_V": {"mean": -0.776, "standard_error": 0.081, "cells": 123, "mean_from_the_stack_with_no_layer": -0.506}, "r2SCAN": {"vacuum_step_hafnia_less_silica_eV": 0.115, "slab_gap_eV": 2.025, "highest_filled_state_shares": {"Si": 0.01, "O": 0.44, "Hf": 0.02, "Mg": 0.0, "Ag": 0.53}, "lowest_empty_state_shares": {"Si": 0.01, "O": 0.35, "Hf": 0.07, "Mg": 0.01, "Ag": 0.56}, "threshold_shift_V": -1.363, "largest_force_left_eV_per_angstrom": 0.113, "dopants": {"Ag": {"effective_coordination_number": 2.47, "oxygen_bond_angstrom": 2.211, "share_of_its_oxygens_on_Si": 0.5, "share_of_its_oxygens_on_Hf": 0.62}, "Mg": {"effective_coordination_number": 3.33, "oxygen_bond_angstrom": 1.983, "share_of_its_oxygens_on_Si": 1.0, "share_of_its_oxygens_on_Hf": 0.25}}, "Si_O_Si_bridges": 40, "oxygens_on_one_Si": 16, "O_O_bonds": 0}, "structure_from_the_learned_potentials": {"cell_angstrom": [10.5, 10.5, 28.0], "elements": "Si O O O O O O Si O Si O O Si O Si Si O O O O O O O Si O Si Si Si O Si O O Si O Si O O O Si Si O O O O O O Si Si O O O O O O Si Si O O O O O Si Si O O O O Si O Si O Si Hf O O Hf O O Hf Hf Hf O O Hf O O Hf O O O O O O Hf Hf O O Hf O O O O O O O O Hf O O Hf O O Hf Hf O O Hf O O O O O O Hf O Hf O O O Hf O O O Hf Hf Hf Hf O O O O O Hf Hf O Mg Mg O O Ag Mg Mg O Ag Ag O Ag O", "tags": "11101010101011101001100101010110001111101001011000011100110100110100000121111222111222112121221211121112111222122122121122212111121221212121222211111111111111", "positions_angstrom": [[6.428, 5.902, 18.757], [0.983, 2.056, 11.975], [0.06, 9.789, 11.109], [4.388, 4.452, 6.033], [0.874, 8.531, 14.065], [7.135, 4.186, 5.966], [10.492, 4.252, 10.858], [8.097, 5.47, 6.341], [6.006, 7.581, 12.822], [2.338, 1.19, 5.777], [6.516, 1.444, 9.78], [5.652, 2.505, 7.41], [5.545, 7.214, 9.591], [7.045, 6.535, 9.815], [10.366, 7.291, 13.767], [0.326, 8.301, 8.402], [5.576, 8.612, 10.422], [5.387, 7.601, 8.01], [7.51, 8.94, 6.944], [5.71, 10.123, 12.594], [2.847, 4.648, 11.993], [2.685, 3.723, 7.745], [7.8, 0.941, 7.534], [0.115, 2.691, 10.687], [9.202, 10.196, 5.388], [7.609, 2.421, 10.665], [0.176, 9.542, 5.72], [2.247, 8.85, 13.297], [9.549, 5.746, 5.64], [2.303, 1.17, 12.216], [9.816, 7.459, 12.181], [5.148, 8.707, 5.748], [6.307, 1.23, 8.182], [0.181, 9.492, 7.334], [1.603, 9.436, 10.666], [2.922, 3.642, 14.708], [9.63, 8.082, 9.511], [6.782, 2.279, 12.029], [7.366, 5.148, 9.064], [5.132, 10.328, 6.005], [7.44, 5.977, 17.365], [1.743, 5.409, 5.805], [5.978, 4.854, 8.246], [0.7, 5.916, 13.684], [0.517, 6.892, 7.612], [3.464, 2.462, 9.618], [3.576, 3.797, 13.241], [0.481, 6.482, 6.038], [0.49, 7.967, 5.252], [2.345, 2.781, 5.319], [3.814, 0.568, 5.459], [4.463, 6.209, 10.296], [1.67, 8.74, 9.22], [9.137, 1.944, 10.689], [2.765, 4.144, 6.175], [6.256, 7.944, 6.68], [7.565, 3.915, 10.063], [7.933, 9.106, 11.438], [8.501, 5.274, 7.916], [3.613, 2.174, 12.537], [6.557, 0.323, 5.342], [7.849, 10.387, 6.273], [6.357, 8.825, 11.857], [2.102, 8.327, 11.728], [1.267, 0.123, 5.148], [0.848, 2.321, 9.286], [5.297, 0.058, 7.63], [2.272, 2.344, 8.49], [1.971, 1.234, 7.361], [5.749, 4.013, 6.856], [7.004, 6.656, 6.061], [9.418, 8.593, 11.071], [10.012, 2.208, 22.417], [1.973, 0.353, 19.135], [6.896, 7.43, 19.273], [0.592, 5.555, 18.554], [7.921, 3.956, 15.463], [3.614, 3.957, 22.844], [2.172, 7.456, 21.322], [4.763, 5.705, 22.41], [2.863, 3.668, 16.768], [9.911, 7.352, 18.306], [4.204, 8.821, 18.286], [10.01, 5.707, 22.426], [6.012, 5.706, 20.825], [6.054, 0.455, 22.791], [0.667, 2.118, 18.701], [1.942, 3.805, 18.919], [8.862, 7.458, 22.853], [7.183, 8.792, 15.103], [8.866, 0.464, 22.852], [9.96, 0.358, 19.077], [8.863, 3.956, 22.848], [4.761, 9.203, 22.416], [0.59, 9.041, 18.578], [0.762, 9.201, 20.841], [4.34, 10.16, 15.709], [8.569, 3.939, 17.415], [4.965, 4.61, 13.299], [0.805, 3.959, 22.79], [9.285, 7.232, 14.935], [2.329, 0.002, 13.346], [9.86, 3.899, 19.084], [3.29, 9.204, 21.028], [9.761, 9.477, 16.912], [3.536, 7.99, 13.673], [5.24, 8.677, 14.736], [8.541, 2.208, 21.028], [0.806, 0.457, 22.79], [7.427, 7.458, 21.319], [4.63, 3.298, 17.418], [3.614, 7.455, 22.843], [10.013, 9.207, 22.428], [3.444, 7.126, 17.545], [8.54, 9.21, 21.041], [3.286, 5.706, 21.027], [8.604, 0.513, 17.673], [0.769, 2.206, 20.835], [4.858, 5.987, 18.386], [7.205, 0.557, 19.279], [0.76, 5.71, 20.839], [3.293, 2.204, 21.034], [6.055, 3.962, 22.791], [5.858, 2.335, 18.658], [3.615, 0.454, 22.847], [5.97, 9.388, 18.835], [9.782, 2.15, 17.18], [4.789, 0.677, 18.48], [10.109, 5.084, 16.882], [7.428, 0.458, 21.324], [1.914, 7.327, 19.154], [8.539, 5.709, 21.038], [6.054, 7.452, 22.786], [8.533, 7.819, 16.665], [7.425, 3.959, 21.319], [3.206, 0.032, 17.327], [4.761, 2.206, 22.423], [7.276, 2.148, 17.337], [6.015, 2.212, 20.84], [6.965, 4.258, 19.062], [0.804, 7.458, 22.8], [6.015, 9.202, 20.834], [2.176, 3.955, 21.318], [2.177, 0.454, 21.32], [2.204, 5.58, 17.078], [3.71, 4.368, 10.101], [1.01, 5.334, 11.945], [7.33, 9.325, 17.449], [4.705, 7.226, 15.954], [9.776, 4.553, 14.574], [4.457, 6.405, 12.432], [5.193, 1.21, 11.586], [2.544, 0.264, 10.846], [7.428, 0.368, 14.49], [5.923, 5.29, 15.399], [2.09, 1.84, 17.045], [7.335, 3.044, 13.824], [1.984, 8.939, 17.105]]}, "structure_after_r2SCAN": {"cell_angstrom": [10.5, 10.5, 28.0], "elements": "Si O O O O O O Si O Si O O Si O Si Si O O O O O O O Si O Si Si Si O Si O O Si O Si O O O Si Si O O O O O O Si Si O O O O O O Si Si O O O O O Si Si O O O O Si O Si O Si Hf O O Hf O O Hf Hf Hf O O Hf O O Hf O O O O O O Hf Hf O O Hf O O O O O O O O Hf O O Hf O O Hf Hf O O Hf O O O O O O Hf O Hf O O O Hf O O O Hf Hf Hf Hf O O O O O Hf Hf O Mg Mg O O Ag Mg Mg O Ag Ag O Ag O", "tags": "11101010101011101001100101010110001111101001011000011100110100110100000121111222111222112121221211121112111222122122121122212111121221212121222211111111111111", "positions_angstrom": [[6.654, 5.963, 18.583], [1.013, 2.015, 11.93], [0.155, 9.781, 11.06], [4.388, 4.452, 6.033], [1.016, 8.518, 13.986], [7.135, 4.186, 5.966], [10.399, 4.213, 10.897], [8.097, 5.47, 6.341], [6.181, 7.541, 12.709], [2.338, 1.19, 5.777], [6.531, 1.426, 9.775], [5.652, 2.505, 7.41], [5.585, 7.224, 9.585], [7.074, 6.521, 9.807], [10.531, 7.263, 13.677], [0.326, 8.301, 8.402], [5.679, 8.644, 10.363], [5.387, 7.601, 8.01], [7.51, 8.94, 6.944], [5.801, 10.069, 12.564], [2.83, 4.569, 11.82], [2.685, 3.723, 7.745], [7.8, 0.941, 7.534], [0.112, 2.666, 10.684], [9.202, 10.196, 5.388], [7.643, 2.386, 10.643], [0.176, 9.542, 5.72], [2.392, 8.848, 13.229], [9.549, 5.746, 5.64], [2.363, 1.162, 12.12], [9.936, 7.441, 12.103], [5.148, 8.707, 5.748], [6.307, 1.23, 8.182], [0.181, 9.492, 7.334], [1.69, 9.418, 10.61], [2.99, 3.692, 14.549], [9.635, 8.088, 9.488], [6.843, 2.266, 12.02], [7.375, 5.132, 9.068], [5.132, 10.328, 6.005], [7.677, 6.032, 17.194], [1.743, 5.409, 5.805], [5.978, 4.854, 8.246], [0.94, 5.947, 13.543], [0.517, 6.892, 7.612], [3.489, 2.448, 9.572], [3.613, 3.808, 13.075], [0.481, 6.482, 6.038], [0.49, 7.967, 5.252], [2.345, 2.781, 5.319], [3.814, 0.568, 5.459], [4.501, 6.233, 10.281], [1.703, 8.695, 9.176], [9.158, 1.876, 10.637], [2.765, 4.144, 6.175], [6.256, 7.944, 6.68], [7.579, 3.876, 10.028], [8.041, 9.153, 11.398], [8.501, 5.274, 7.916], [3.667, 2.162, 12.437], [6.557, 0.323, 5.342], [7.849, 10.387, 6.273], [6.484, 8.817, 11.786], [2.227, 8.323, 11.659], [1.267, 0.123, 5.148], [0.848, 2.358, 9.27], [5.297, 0.058, 7.63], [2.272, 2.344, 8.49], [1.971, 1.234, 7.361], [5.749, 4.013, 6.856], [7.004, 6.656, 6.061], [9.507, 8.603, 11.05], [10.283, 2.277, 22.175], [2.235, 0.403, 18.902], [7.142, 7.502, 19.044], [0.858, 5.641, 18.328], [8.194, 4.096, 15.274], [3.886, 4.026, 22.602], [2.443, 7.525, 21.08], [5.034, 5.774, 22.168], [3.109, 3.741, 16.619], [10.157, 7.418, 18.144], [4.457, 8.9, 18.056], [10.282, 5.777, 22.184], [6.283, 5.775, 20.583], [6.325, 0.524, 22.549], [0.912, 2.178, 18.465], [2.216, 3.868, 18.673], [9.134, 7.528, 22.61], [7.456, 8.928, 14.839], [9.137, 0.533, 22.61], [10.226, 0.435, 18.833], [9.135, 4.025, 22.605], [5.032, 9.272, 22.174], [0.858, 9.114, 18.347], [1.033, 9.27, 20.598], [4.604, 10.276, 15.505], [8.818, 4.024, 17.214], [5.012, 4.598, 13.062], [1.076, 4.028, 22.548], [9.426, 7.167, 14.803], [2.436, 0.0, 13.25], [10.132, 3.962, 18.853], [3.561, 9.273, 20.786], [10.016, 9.504, 16.714], [3.72, 8.044, 13.577], [5.503, 8.789, 14.562], [8.813, 2.278, 20.786], [1.077, 0.527, 22.548], [7.699, 7.527, 21.076], [4.906, 3.378, 17.177], [3.885, 7.525, 22.6], [10.284, 9.276, 22.185], [3.704, 7.204, 17.314], [8.812, 9.279, 20.799], [3.557, 5.775, 20.785], [8.867, 0.57, 17.425], [1.04, 2.276, 20.592], [5.089, 6.053, 18.186], [7.478, 0.624, 19.027], [1.031, 5.78, 20.596], [3.564, 2.274, 20.791], [6.326, 4.032, 22.548], [6.132, 2.395, 18.417], [3.886, 0.523, 22.604], [6.22, 9.469, 18.605], [10.036, 2.219, 16.94], [5.051, 0.751, 18.257], [10.335, 5.202, 16.678], [7.7, 0.528, 21.082], [2.178, 7.405, 18.913], [8.811, 5.778, 20.795], [6.325, 7.521, 22.544], [8.775, 7.835, 16.537], [7.696, 4.028, 21.076], [3.463, 0.115, 17.12], [5.032, 2.275, 22.181], [7.529, 2.208, 17.084], [6.286, 2.281, 20.598], [7.211, 4.311, 18.848], [1.076, 7.527, 22.558], [6.286, 9.271, 20.591], [2.448, 4.025, 21.076], [2.449, 0.524, 21.077], [2.457, 5.662, 16.86], [3.807, 4.356, 10.051], [1.05, 5.353, 11.786], [7.571, 9.37, 17.217], [5.004, 7.287, 15.753], [10.219, 4.337, 14.405], [4.572, 6.452, 12.402], [5.276, 1.184, 11.664], [2.6, 0.263, 10.747], [7.753, 0.512, 14.455], [6.143, 5.306, 15.242], [2.342, 1.905, 16.843], [7.528, 3.12, 13.72], [2.247, 9.017, 16.863]]}, "run_times": ["melt and quench of 2 cells with the learned potential PET-MAD, 64 runs (158 atoms): 2,712 to 5,168 s each on 4 vCPUs (AMD EPYC, Intel Xeon).", "r²SCAN relaxation, 124 runs (158 atoms): 103 to 993 s each on 16 vCPUs (AMD EPYC, Intel Xeon).", "HSE06 single point, 3 runs (158 atoms): 887 to 1,082 s each on 16 vCPUs (Intel Xeon)."]}